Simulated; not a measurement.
{"formula": "MnTiSb2O8", "space_group": "Cmmm", "property": "magnetic ground state among collinear orders", "method": {"name": "r²SCAN+U (U = 1.7 eV on Mn and 1.4 eV on Ti)", "program": "dft", "known_error": "On oxides and halides with a U in our tests, it told rightly whether a magnet has a net moment or is an antiferromagnet in 158 of 184, missed measured ordered moments by 0.3 μB on average, and gave an order to 10 of 11 that really have none. Its competing phases and elements may have used one too. Put on one zero, their energies agreed within 0.13 meV per atom in nine of ten, but about one magnetic run in fifty ended in another state."}, "notes": ["The moments are spins alone, and a site's is that within a sphere whose radius is about 0.4 of its atom's shortest bond.", "The values with spin–orbit coupling rest on a further run, with no atom moved and the spins started along c. All the others leave it out.", "In our tests on oxides of divalent Mn or Ni, the gap in r²SCAN with a U was mostly too narrow, by up to 1.8 eV."], "caution": "Some of these results are doubtful; see the notes after them.", "values": {"magnetic_order": "antiferromagnetic", "kind_of_order_is_decided_in_this_method": true, "net_moment_μB_per_formula_unit": 0.0, "site_moments_μB": {"Mn": [4.19, -4.19]}, "with_spin_orbit": {"sizes_of_spin_moments_μB": {"Mn": 4.19}}, "without_it_on_the_same_k_points": {"sizes_of_spin_moments_μB": {"Mn": 4.19}}, "list_of_orders": [{"order": "the ground state's order (spins opposed in half of the Mn–Mn pairs at 4.71 Å and all at 6.21 Å)", "energy_meV_per_magnetic_atom": -8.3}, {"order": "spins opposed in half of the Mn–Mn pairs at 4.71 Å and none at 6.21 Å", "energy_meV_per_magnetic_atom": -6.5}, {"order": "spins opposed in all of the Mn–Mn pairs at 4.71 Å and all at 6.21 Å", "energy_meV_per_magnetic_atom": -3.7}, {"order": "spins opposed in all of the Mn–Mn pairs at 4.71 Å and none at 6.21 Å", "energy_meV_per_magnetic_atom": -1.7}, {"order": "parallel spins", "energy_meV_per_magnetic_atom": 0}]}, "structure": {"cell": {"a": 6.527, "b": 6.781, "c": 6.213}, "sites": [["Mn", "2a", 0, 0, 0], ["Ti", "2d", 0, 0, 0.5], ["Sb", "4l", 0, 0.5, 0.2507], ["O", "4i", 0, 0.3141, 0], ["O", "4j", 0, 0.3044, 0.5], ["O", "8o", 0.2008, 0, 0.2716]], "relaxed_in": "r²SCAN+U (U = 1.7 eV on Mn and 1.4 eV on Ti)", "starting_structure": "a calculated one from the Alexandria database"}, "ground_state": {"method": "r²SCAN+U", "program": "dft", "energy_above_hull_meV_per_atom": 23}, "notes_on_the_results": {"notes": ["By their coarse meshes of k-points, the list's energies can be several meV off.", "Spins are opposed in half of the Mn–Mn pairs at 4.71 Å and in all at 6.21 Å. The spins form alternating (111) layers, 3.7 Å apart.", "This is the lowest state found from six collinear starts. The list's distances and energies, per Mn, are from rougher runs with fewer k-points, on the structure relaxed from parallel spins. With the full k-points, and relaxed only where that promised a gain, this state lies 8.3 meV per Mn below parallel spins. Relaxing this order promised next to no gain, so its structure is the one to which the parallel start relaxed. The list leaves out further states, from −1.3 up."]}}